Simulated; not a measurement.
{"formula": "Ti2RuAl", "space_group": "P4/mmm", "property": "orbital make-up of the electronic states", "method": {"name": "r²SCAN, with Löwdin's projections of the states", "program": "our DFT code", "known_error": "In our tests on 61 crystals, our DFT code and VASP agreed within 0.05 eV on a centre and 1 point on a share nine times in ten, but another choice of orbitals often changes a share by 10 to 60% of itself, and typically moves a centre by 0.1 eV, or by 0.3 for an early metal's d and 0.7 for a metal's p."}, "notes": ["Our DFT code projects the states on free atoms' orbitals, made orthogonal by Löwdin's method, and our own script averages over energy, so counts and shares are approximate.", "A shell's centre is the mean energy of the middle 80% of its filled states, over all its element's atoms, and its marks are the means around their 10% and 90% points. Its count includes its share of the bonds, so a formally empty shell has one too.", "Energies are from the Fermi level, and states are counted down to −12 eV, or −17 for Ti 3d and Al 3p. A shell may have gaps between its marks, so its centre is a mean and needn't be a level. Weight in a distant band can pull a mark far out, and the centre too.", "Densities of states are of both spins, and are converged to about 5%, except beside narrow peaks and in dips. Those at the Fermi level are averaged over about 0.1 eV, so beside a steep edge they take in its tail.", "The rest of the states lies in shells that aren't named, such as most elements' outer s, or in no orbital, as between the atoms. Most metals' empty p shells aren't projected on, so their neighbours' counts and shares take in part of that weight."], "caution": "The crystal's structure or ground state is in some doubt; see the notes after the results.", "values": {"filled_shells": {"Ti 3d": {"electrons_per_atom": 2.9, "centre_eV": -2.37, "lower_mark_eV": -4.7, "upper_mark_eV": -0.4}, "Ru 4d": {"electrons_per_atom": 7.3, "centre_eV": -3.35, "lower_mark_eV": -4.6, "upper_mark_eV": -2.0}, "Al 3p": {"electrons_per_atom": 2.5, "centre_eV": -3.33, "lower_mark_eV": -6.4, "upper_mark_eV": -1.4}}, "states_at_the_fermi_level_per_eV_per_atom": 0.69, "mean_states_per_eV_per_atom_in_ranges_from_the_fermi_level": {"−1.5 to 0 eV": 0.46, "−0.3 to 0 eV": 0.61, "0 to 0.3 eV": 1.11, "0 to 1.5 eV": 1.5}, "shares_at_the_fermi_level_percent": {"Ti 3d": 75, "Ru 4d": 15, "Al 3p": 2, "the rest": 8}, "states_at_the_fermi_level_per_eV_per_atom_of_its_element": {"Ti 3d": 1.03, "Ru 4d": 0.42, "Al 3p": 0.055}}, "structure": {"cell": {"a": 3.14, "c": 6.144}, "sites": [["Ti", "2g", 0, 0, 0.2375], ["Ru", "1c", 0.5, 0.5, 0], ["Al", "1d", 0.5, 0.5, 0.5]], "relaxed_in": "r²SCAN", "starting_structure": "a calculated one from the Alexandria database"}, "ground_state": {"method": "r²SCAN", "program": "our DFT code", "energy_above_hull_meV_per_atom": 92, "magnetic_order": "antiferromagnetic", "kind_of_order_is_decided_in_this_method": false}, "notes_on_the_results": {"notes": ["Within 1.5 eV of the Fermi level the density of states, per eV and atom and averaged over about 0.1 eV, is highest (2.01) at +0.70 eV. Within 1.5 eV of the Fermi level it is lowest (0.28) at −0.55 eV.", "The remaining notes are on the crystal's structure and ground state.", "The magnetic order is undecided, since the lowest states are too close to rank with confidence. Only some starts reach its moments, and DFT often gives such a metal moments that the real one lacks, so this one's may not be real."]}, "run_times": {"this_property": ["Our DFT code, r²SCAN single point with density of states (8 atoms, 363 k-points, 2,646-point k-mesh for the density of states, spin-polarised): 9 s on 16 vCPUs (AMD EPYC)."]}}